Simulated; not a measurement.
{"formula": "Cu2MgSiSeS3", "space_group": "Cm", "property": "electronic permittivity and Born charges", "method": {"name": "HSE06 perturbation theory, with the ions held, on the structure from r²SCAN", "program": "dft", "known_error": "In our tests of HSE06 on 19 crystals without moments, the electronic permittivity was typically 2% from the measured one, and at worst 35% too low."}, "notes": ["Those differ slightly, which adds to the error of any difference between the runs, and can by itself fail a check.", "The indices and the reflectance, at normal incidence, hold well below the gap and above the vibrations, and the polarisability is by Clausius and Mossotti's relation. A single permittivity is a mean over directions, and the single index and the reflectance follow from the mean electronic permittivity. The principal indices are listed lowest first, and the birefringence is their spread.", "Tensors have x along a and y in the plane of a and b, and a Born tensor is that of the atom at its site's listed position, with a row for each direction of the field. An element's sites are numbered in the structure's order.", "The structure's stability wasn't tested in HSE06.", "The remaining notes are on the crystal's structure and ground state.", "r²SCAN puts Cu's and Ag's filled d levels too high, so such a compound's gap is typically 0.6 to 1.1 eV too narrow, and can close."], "structure": {"cell": {"a": 7.73, "b": 7.718, "c": 6.441, "beta": 126.28}, "sites": [["Cu", "4b", 0, 0.236, 0], ["Mg", "2a", 0.4921, 0, 0.4727], ["Si", "2a", 0.9837, 0, 0.4826], ["Se", "2a", 0.3494, 0, 0.746], ["S", "2a", 0.8867, 0, 0.7336], ["S", "4b", 0.3639, 0.2769, 0.234]], "relaxed_in": "r²SCAN", "starting_structure": "a calculated one from the Open Quantum Materials Database"}, "values": {"electronic_permittivity": 5.71, "refractive_index": 2.39, "principal_refractive_indices": [2.355, 2.37, 2.44], "birefringence": 0.085, "reflectance_below_the_gap": 0.168, "electronic_polarisability_Å3_per_formula_unit": 22.6, "electronic_permittivity_tensor": [[5.63, 0, 0.07], [0, 5.55, 0], [0.07, 0, 5.94]], "born_charges_e": [{"site": "Cu", "mean": 0.73, "tensor": [[0.7, 0.03, 0.02], [-0.05, 0.77, -0.06], [0.02, -0.1, 0.71]]}, {"site": "Mg", "mean": 2.18, "tensor": [[2.36, 0, -0.04], [0, 2.37, 0], [-0.01, 0, 1.8]]}, {"site": "Si", "mean": 2.86, "tensor": [[2.64, 0, 0.03], [0, 2.64, 0], [-0.01, 0, 3.3]]}, {"site": "Se", "mean": -1.47, "tensor": [[-1.89, 0, -0.19], [0, -1.04, 0], [-0.36, 0, -1.47]]}, {"site": "S1", "mean": -1.67, "tensor": [[-2.18, 0, 0.26], [0, -1.13, 0], [0.43, 0, -1.68]]}, {"site": "S2", "mean": -1.68, "tensor": [[-1.17, -0.04, -0.05], [0, -2.19, -0.26], [-0.04, -0.49, -1.68]]}]}, "ground_state": {"method": "r²SCAN", "program": "dft", "energy_above_hull_meV_per_atom": 15, "magnetic_order": "none"}, "run_times": {"this_property": ["HSE06 single point (8 atoms, 32 k-points): 14 s on 16 vCPUs (AMD EPYC).", "HSE06 DFPT permittivity and Born charges with their ground state (8 atoms, 32 k-points): 6.7 min on 16 vCPUs (AMD EPYC).", "HSE06 DFPT permittivity and Born charges with their ground state (8 atoms, 5×5×5 k-mesh, 6×6×6 k-mesh for the field's response in a reduced basis, 18-point k-mesh for the exact exchange in that response): 20 min on 32 vCPUs (AMD EPYC).", "r²SCAN DFPT permittivity and Born charges with their ground state (8 atoms, 32 k-points): 78 s on 4 vCPUs (AMD EPYC).", "r²SCAN DFPT permittivity and Born charges with their ground state (8 atoms, 100 k-points, 100-point k-mesh for the density and further k-points of its own for the field's response): 33 s on 16 vCPUs (AMD EPYC).", "Together these used 13 vCPU-hours."]}}